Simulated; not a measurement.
{"formula": "HfPdGa", "space_group": "P-62c", "property": "phonon spectrum", "method": {"name": "harmonic phonons by finite displacements in r²SCAN", "program": "The DFT code for the forces and phonopy 4.13 for the interpolation, with our own scripts for the force constants and sums", "known_error": "In our tests on crystals that r²SCAN makes metals without moments, the entropy at 298 K was typically 2% from the measured one and at worst 13% too low (13 crystals), the highest optical frequency at Γ, without any longitudinal shift, typically 4% and at worst 14% (14), and the zone's boundary wasn't tested."}, "notes": ["The force constants are from frozen waves at 4 distinct wavevectors, on a superlattice that is at least 13 Å across.", "The electrons are smeared by 0.15 eV, which weakens any anomaly that comes from the Fermi surface.", "The sums over the modes are given whether or not the crystal survives to each temperature, and leave out anharmonicity, thermal expansion and the electrons' part.", "The k-points can move a metal's low modes far: in our tests a denser mesh raised one by half in one metal, and made a large imaginary one real in another.", "An instability that the Fermi surface causes between the calculated wavevectors could be missed, as could a weak one to a uniform strain.", "The Debye temperature is that of a Debye spectrum with the same mean frequency, and can lie far from the usual one, which rests on the sound waves.", "The dispersion's lines are in the reciprocal axes of the conventional cell, and run from Γ up to the wave that doubles the primitive cell. A point with * is interpolated, which is least sure for the lowest branches, and can make a real mode imaginary.", "The values leave out spin–orbit coupling."], "values": {"has_imaginary_modes": false, "highest_frequency_cm-1": 235, "optical_frequencies_at_gamma_cm-1": [51, 76, 85, 85, 88, 88, 91, 91, 92, 98, 106, 107, 107, 107, 107, 108, 113, 113, 120, 120, 120, 120, 125, 134, 142, 142, 147, 147, 149, 151, 151, 154, 163, 164, 164, 168, 168, 191, 191, 192, 194, 194, 197, 200, 203, 203, 206, 206, 212, 212, 235], "frequencies_at_zone_boundary_cm-1": {"M": [30, 59, 62, 66, 67, 68, 69, 77, 90, 91, 92, 98, 99, 101, 103, 105, 109, 112, 113, 115, 117, 119, 119, 121, 128, 129, 131, 133, 135, 138, 138, 146, 152, 152, 155, 160, 160, 161, 178, 183, 185, 188, 189, 192, 197, 199, 200, 200, 202, 203, 208, 212, 213, 234], "L": [37, 37, 65, 65, 77, 77, 80, 80, 90, 90, 94, 94, 98, 98, 107, 107, 111, 111, 113, 113, 116, 116, 124, 124, 126, 126, 135, 135, 142, 142, 147, 147, 154, 154, 158, 158, 170, 170, 178, 178, 181, 181, 188, 188, 194, 194, 198, 198, 208, 208, 210, 210, 224, 224], "A": [61, 61, 61, 61, 65, 65, 90, 90, 97, 97, 97, 97, 102, 102, 102, 102, 102, 102, 108, 108, 109, 109, 109, 109, 134, 134, 134, 134, 145, 145, 150, 150, 150, 150, 158, 158, 172, 172, 183, 183, 183, 183, 190, 190, 195, 195, 195, 195, 211, 211, 211, 211, 223, 223]}, "dispersion_cm-1": {"(ζ, 0, 0)": {"ζ = 0": [0, 0, 0, 51, 76, 85, 85, 88, 88, 91, 91, 92, 98, 106, 107, 107, 107, 107, 109, 113, 113, 120, 120, 120, 120, 125, 134, 142, 142, 147, 147, 149, 151, 151, 154, 163, 164, 164, 168, 168, 191, 191, 192, 194, 194, 197, 200, 203, 203, 206, 206, 212, 212, 235], "ζ = 1/4*": [34, 36, 40, 59, 73, 75, 80, 84, 85, 87, 91, 96, 99, 101, 103, 106, 109, 109, 112, 113, 117, 119, 120, 121, 123, 127, 133, 138, 140, 143, 146, 151, 152, 152, 156, 158, 158, 163, 173, 174, 189, 190, 191, 192, 197, 197, 202, 203, 203, 204, 205, 212, 213, 234], "ζ = 1/2": [30, 59, 62, 66, 67, 68, 69, 77, 90, 91, 92, 98, 99, 101, 103, 105, 109, 112, 113, 115, 117, 119, 119, 121, 128, 129, 131, 133, 135, 138, 138, 146, 152, 152, 155, 160, 160, 161, 178, 183, 185, 188, 189, 192, 197, 199, 200, 200, 202, 203, 208, 212, 213, 234]}, "(ζ, ζ, 0)": {"ζ = 0": [0, 0, 0, 51, 76, 85, 85, 88, 88, 91, 91, 92, 98, 106, 107, 107, 107, 107, 109, 113, 113, 120, 120, 120, 120, 125, 134, 142, 142, 147, 147, 149, 151, 151, 154, 163, 164, 164, 168, 168, 191, 191, 192, 194, 194, 197, 200, 203, 203, 206, 206, 212, 212, 235], "ζ = 1/3*": [29, 64, 64, 69, 72, 72, 73, 73, 79, 82, 90, 94, 94, 102, 110, 110, 114, 114, 117, 117, 118, 118, 122, 125, 125, 126, 130, 130, 133, 133, 139, 139, 153, 153, 157, 159, 159, 162, 181, 185, 185, 189, 189, 189, 197, 199, 201, 201, 201, 201, 209, 212, 212, 234], "ζ = 1/2": [30, 59, 62, 66, 67, 68, 69, 77, 90, 91, 92, 98, 99, 101, 103, 105, 109, 112, 113, 115, 117, 119, 119, 121, 128, 129, 131, 133, 135, 138, 138, 146, 152, 152, 155, 160, 160, 161, 178, 183, 185, 188, 189, 192, 197, 199, 200, 200, 202, 203, 208, 212, 213, 234]}, "(0, 0, ζ)": {"ζ = 0": [0, 0, 0, 51, 76, 85, 85, 88, 88, 91, 91, 92, 98, 106, 107, 107, 107, 107, 109, 113, 113, 120, 120, 120, 120, 125, 134, 142, 142, 147, 147, 149, 151, 151, 154, 163, 164, 164, 168, 168, 191, 191, 192, 194, 194, 197, 200, 203, 203, 206, 206, 212, 212, 235], "ζ = 1/4*": [33, 33, 45, 56, 80, 80, 81, 91, 91, 93, 95, 95, 97, 102, 102, 104, 105, 107, 107, 109, 109, 115, 115, 127, 127, 135, 135, 139, 139, 140, 149, 149, 150, 150, 154, 161, 170, 172, 172, 172, 191, 191, 191, 191, 193, 193, 199, 199, 209, 209, 211, 212, 212, 232], "ζ = 1/2": [61, 61, 61, 61, 65, 65, 90, 90, 97, 97, 97, 97, 102, 102, 102, 102, 102, 102, 108, 108, 109, 109, 109, 109, 134, 134, 134, 134, 145, 145, 150, 150, 150, 150, 158, 158, 172, 172, 183, 183, 183, 183, 190, 190, 195, 195, 195, 195, 211, 211, 211, 211, 223, 223]}}, "density_of_states": {"bin_width_cm-1": 20, "percent_of_modes": [0, 2, 2, 7, 12, 17, 12, 13, 7, 14, 10, 2]}, "mean_frequency_cm-1": 138, "mean_frequency_by_element_cm-1": {"Hf": 107, "Pd": 143, "Ga": 162}, "debye_temperature_of_the_mean_frequency_K": 264, "widest_gap_cm-1": 0, "zero_point_energy_meV_per_atom": 25.6, "vibrational_free_energy_meV_per_atom": {"50 K": 25, "100 K": 20, "200 K": -2, "298 K": -36, "600 K": -183, "1000 K": -438}, "vibrational_entropy_J_per_K_mol_atoms": {"50 K": 4.4, "100 K": 13.8, "200 K": 28.3, "298 K": 37.6, "600 K": 54.7, "1000 K": 67.3}, "isochoric_heat_capacity_J_per_K_mol_atoms": {"50 K": 9.0, "100 K": 18.0, "200 K": 22.8, "298 K": 23.9, "600 K": 24.7, "1000 K": 24.9}, "isochoric_specific_heat_at_298_K_J_per_g_K": 0.203, "mean_on_site_force_constant_N_per_m": {"Hf": 134, "Pd": 141, "Ga": 118}, "rms_displacement_along_one_axis_at_298_K_Å": {"Hf": 0.073, "Pd": 0.081, "Ga": 0.089}, "rms_displacement_along_one_axis_at_0_K_Å": {"Hf": 0.032, "Pd": 0.036, "Ga": 0.042}, "rms_displacement_by_axis_at_298_K_Å": {"Hf": {"c": 0.071, "perpendicular to c": 0.075}, "Pd": {"c": 0.099, "perpendicular to c": 0.071}, "Ga": {"c": 0.095, "perpendicular to c": 0.086}}}, "structure": {"cell": {"a": 7.152, "c": 6.922}, "sites": [["Hf", "6h", 0.0216, 0.409, 0.25], ["Pd", "2b", 0, 0, 0.25], ["Pd", "4f", "1/3", "2/3", 0.5318], ["Ga", "6g", 0.7314, 0, 0]], "relaxed_in": "r²SCAN", "starting_structure": "a measured one from the Crystallography Open Database"}, "ground_state": {"method": "r²SCAN", "program": "dft", "energy_above_hull_meV_per_atom": 5, "magnetic_order": "none"}, "notes_on_the_results": {"notes": ["The zone's boundary is listed only where a wave doubles the cell. The softest mode there has 57% of its kinetic energy on Pd and 37% on Ga. Pd moves furthest.", "The spectrum has no gap wider than 6 cm⁻¹.", "The remaining notes are on the crystal's structure and ground state.", "The crystal lies 5 meV per atom above another structure of this formula, one built by analogy with a form of HfPdGe, in space group P2_1/m."]}, "run_times": {"this_property": ["r²SCAN single point (18 atoms, 384 k-points): 2.5 min on 4 vCPUs (Intel Xeon).", "r²SCAN single point, 47 runs: from 67 s (18 atoms, 384 k-points) to 11 min (36 atoms, 192 k-points) on 16 vCPUs, summing to 3.8 h.", "phonopy, phonon spectrum and thermal properties from given force constants (18 atoms): 2 s on 4 vCPUs (Intel Xeon).", "phonopy, phonon density of states from given force constants (18 atoms): 1 s on 4 vCPUs (Intel Xeon).", "phonopy, phonon dispersion from given force constants (18 atoms): 1 s on 4 vCPUs (Intel Xeon).", "Together these used 61 vCPU-hours."]}}